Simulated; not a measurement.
{"material": "Cu₃Au(111) on ZnF₂(110) (rutile structure)", "family": "metal films on oxides and halides", "design": {"metal": "Cu3Au(111)", "substrate": "ZnF2(110)"}, "interface": "Cu₃Au(111) on ZnF₂(110) (rutile structure)", "metal_structure": "L1₂", "model": "A clean film on a clean face, at 0 K. It is strained to a common cell with at least six of its atoms to a layer, and never to a smaller one or a multiple of that, even where the two lattices match, so it usually meets the face at many different sites. The work of adhesion is the work to part them, or twice the metal's surface energy if that is less. The contact angle follows from it by the Young–Dupré equation.", "method": "r²SCAN+rVV10 with PAW at 450 eV, in the DFT code. The learned potential PET-MAD searched for the face's reconstruction and the film's placing, and DFT relaxed the lowest that it found, with the ceramic's lower half held and the film's outer layers rigid. There is no dipole correction. Each material's crystal and surface energy, and an insulator's band edges, were calculated once beforehand, and aren't among this design's timed runs.", "check_against_measurements": {"summary": "The work of adhesion was compared with published wetting, mostly read at second hand (Harding 1970, Ogino 1973, Li 1992, Gladkikh 2015, and others). Nearly all is of liquid drops, whose works were divided by 0.78, the median ratio of the liquids' measured tensions to the calculated surface energies. On 46 pairs, changes were 0.73 J/m² off, against 0.84 for predicting none, but changes of substrate alone were no better than predicting none, and Fe, Co and Ni on silica came out about 1 J/m² too low. So the least change is supported only for a change of metal. A single contact angle, fitted to all pairs, does better, at 0.60. Pairs that reacted in the laboratory were left out, though some are allowed here, such as Ti on MgO. The angle was not scored, and the height and the barrier are unchecked. Three pairs that were found later, on Y₂O₃ and BaTiO₃, were missed by 0.4 to 0.6 J/m², and leave those figures nearly as they are. Only 16 of the listed crystals were compared, so the rest are unchecked, as are films of Sb, Bi and compounds.", "properties": {"work of adhesion": {"bar": "missed, with an error in a change of 0.73 J/m² where at most 0.45 was allowed, and 73% of signs right where 80% were needed", "least_change_taken_as_resolved": "0.8 J/m²"}}, "failed": {"a work of adhesion's change between two substrates": "an error in a change of 0.68 J/m², against a bar of 0.45 and 0.60 for predicting no change"}}, "warnings": ["The film is perfectly ordered, and none of its elements is let gather at a face. Its contact angle is only formal."], "work_of_adhesion_J_per_m2": 0.67, "work_to_part_J_per_m2": 0.67, "work_to_part_before_sides_relax_J_per_m2": 1.0, "work_to_part_by_PET_MAD_J_per_m2": 0.48, "given_back_as_sides_relax_J_per_m2": {"film": 0.05, "ceramic": 0.28}, "contact_angle_degrees": 126, "metal_surface_energy_J_per_m2": 1.63, "ceramic_surface_energy_mean_of_both_faces_J_per_m2": 0.74, "first_layer_above_highest_ceramic_atom_angstrom": 1.91, "first_layer_to_nearest_ceramic_atom": {"Au–F": {"least_angstrom": 2.28, "mean_angstrom": 2.91, "film_atoms": 5, "film_atoms_near_the_least": 1, "near_means_within_angstrom": 0.35}, "Au–Zn": {"least_angstrom": 2.69, "mean_angstrom": 3.25, "film_atoms": 5, "film_atoms_near_the_least": 2, "near_means_within_angstrom": 0.35}, "Cu–F": {"least_angstrom": 2.03, "mean_angstrom": 2.82, "film_atoms": 15, "film_atoms_near_the_least": 5, "near_means_within_angstrom": 0.35}, "Cu–Zn": {"least_angstrom": 3.07, "mean_angstrom": 3.43, "film_atoms": 15, "film_atoms_near_the_least": 5, "near_means_within_angstrom": 0.35}}, "in_the_top_angstrom_of_a_cell_of_the_bare_face": "1 F", "area_angstrom2": 123.9, "film_principal_strains": [0.0549, -0.0177], "angle_as_laid_between_film_shortest_in_plane_bond_and_face_shortest_repeat_degrees": 14.9, "k_mesh": [3, 2, 1], "electron_barrier_with_HSE06_edges_eV": 1.43, "ceramic_HSE06_gap_on_its_mesh_eV": 6.19, "barrier_range_over_the_middle_atoms_eV": 1.41, "barrier_definition": "The bulk's HSE06 conduction edge, lined up on the electrostatic potential at the slab's middle atoms, less the slab's r²SCAN+rVV10 Fermi level. The range is the span of those atoms' line-ups. That span is between single sites of a thin, relaxed slab, and isn't the mean's error. In 173 test designs the innermost atoms alone moved the mean by at most about 0.25 eV.", "bulk_HSE06_and_r2SCAN_edges_seconds_on_16_CPUs": 20, "crystals": ["ZnF₂ is indexed in P42/mnm, with a = 4.683 Å, c = 3.118 Å, as DFT relaxed it. It started from the Crystallography Open Database's entry 2103615, which PET-MAD relaxed first.", "Cu₃Au is indexed in Pm-3m, with a = 3.716 Å, as DFT relaxed it. It started from the Crystallography Open Database's entry 9013496, which PET-MAD relaxed first."], "structure_relaxed_by_PET_MAD": {"cell_angstrom": [[-6.623, 6.237, 0.0], [-6.623, -12.474, 0.0], [0.0, 0.0, 28.67]], "elements": ["F", "F", "F", "F", "F", "F", "F", "F", "F", "F", "F", "F", "F", "F", "F", "F", "F", "F", "Zn", "Zn", "Zn", "Zn", "Zn", "Zn", "Zn", "Zn", "Zn", "Zn", "Zn", "Zn", "F", "F", "F", "F", "F", "F", "F", "F", "F", "F", "F", "F", "F", "F", "F", "F", "F", "F", "F", "F", "F", "F", "F", "F", "Zn", "Zn", "Zn", "Zn", "Zn", "Zn", "Zn", "Zn", "Zn", "Zn", "Zn", "Zn", "F", "F", "F", "F", "F", "F", "F", "F", "F", "F", "F", "F", "F", "F", "F", "F", "F", "F", "F", "F", "F", "F", "F", "F", "Zn", "Zn", "Zn", "Zn", "Zn", "Zn", "Zn", "Zn", "Zn", "Zn", "Zn", "Zn", "F", "F", "F", "F", "F", "F", "Cu", "Cu", "Cu", "Cu", "Cu", "Cu", "Cu", "Cu", "Cu", "Cu", "Cu", "Cu", "Cu", "Cu", "Cu", "Au", "Au", "Au", "Au", "Au", "Cu", "Cu", "Cu", "Cu", "Cu", "Cu", "Cu", "Cu", "Cu", "Cu", "Cu", "Cu", "Cu", "Cu", "Cu", "Au", "Au", "Au", "Au", "Au", "Cu", "Cu", "Cu", "Cu", "Cu", "Cu", "Cu", "Cu", "Cu", "Cu", "Cu", "Cu", "Cu", "Cu", "Cu", "Au", "Au", "Au", "Au", "Au", "Cu", "Cu", "Cu", "Cu", "Cu", "Cu", "Cu", "Cu", "Cu", "Cu", "Cu", "Cu", "Cu", "Cu", "Cu", "Au", "Au", "Au", "Au", "Au"], "positions_angstrom": [[-3.312, 3.115, 5.5], [-9.934, -6.24, 5.5], [-9.934, -3.122, 5.5], [-3.312, -0.003, 5.5], [-9.934, -0.003, 5.5], [-3.312, -3.122, 5.5], [-5.395, 4.676, 6.632], [-12.018, -4.679, 6.632], [-5.395, -7.797, 6.632], [-5.395, 1.558, 6.632], [-5.395, -4.679, 6.632], [-5.395, -1.56, 6.632], [-7.851, -7.797, 6.632], [-7.851, -4.679, 6.632], [-7.851, -1.56, 6.632], [-7.851, -10.916, 6.632], [-7.851, 1.558, 6.632], [-1.228, -1.56, 6.632], [-6.623, -9.356, 6.827], [-6.623, -6.238, 6.827], [-6.623, -3.12, 6.827], [-0.001, -0.001, 6.827], [-6.623, -0.001, 6.827], [-6.623, 3.117, 6.827], [-9.934, -7.799, 6.641], [-9.934, -4.68, 6.641], [-9.934, -1.562, 6.641], [-3.312, 1.556, 6.641], [-3.312, -4.68, 6.641], [-3.312, -1.562, 6.641], [-3.311, 3.117, 8.071], [-9.934, -6.238, 8.071], [-9.934, -3.12, 8.071], [-3.311, -0.001, 8.071], [-9.934, -0.001, 8.071], [-3.311, -3.12, 8.071], [-6.623, -9.355, 8.789], [-6.623, -6.237, 8.789], [-6.623, -3.119, 8.789], [-0.0, -0.0, 8.789], [-6.623, -0.0, 8.789], [-6.623, 3.118, 8.789], [-8.628, -7.796, 10.085], [-8.628, -4.678, 10.085], [-8.628, -1.559, 10.085], [-2.005, 1.559, 10.085], [-8.628, 1.559, 10.085], [-2.005, -1.559, 10.085], [-11.24, -7.796, 10.085], [-11.24, -4.678, 10.085], [-4.617, -7.796, 10.085], [-4.617, 1.559, 10.085], [-4.617, -4.678, 10.085], [-4.617, -1.559, 10.085], [-3.311, 3.118, 10.085], [-9.934, -6.237, 10.085], [-9.934, -3.118, 10.085], [-3.311, 0.0, 10.085], [-3.311, -6.237, 10.085], [-3.311, -3.118, 10.085], [-6.623, -7.796, 10.085], [-6.623, -4.678, 10.085], [-6.623, -1.559, 10.085], [-6.623, -10.914, 10.085], [-6.623, 1.559, 10.085], [-6.623, 4.678, 10.085], [-6.617, -9.359, 11.445], [-6.621, -6.252, 11.472], [-6.621, -3.122, 11.44], [-6.622, 6.234, 11.456], [-6.623, 0.005, 11.46], [-6.627, 3.118, 11.451], [-3.3, 3.105, 12.075], [-9.92, -6.216, 12.139], [-9.95, -3.15, 12.15], [-3.306, -0.042, 12.148], [-3.302, -6.248, 12.124], [-3.28, -3.1, 12.151], [-5.369, 4.675, 13.57], [-11.951, -4.678, 13.611], [-5.329, -7.842, 13.627], [-5.362, 1.537, 13.592], [-5.348, -4.69, 13.495], [-5.347, -1.566, 13.606], [-7.857, -7.806, 13.611], [-7.871, -4.694, 13.608], [-7.866, -1.571, 13.5], [-7.855, -10.933, 13.57], [-7.886, 1.571, 13.62], [-1.27, -1.581, 13.629], [-6.608, -9.37, 13.403], [-6.59, -6.256, 13.47], [-6.605, -3.132, 13.408], [0.011, -0.011, 13.425], [-6.626, -0.007, 13.446], [-6.61, 3.107, 13.417], [-9.919, -7.795, 13.353], [-9.906, -4.684, 13.488], [-9.91, -1.57, 13.403], [-3.302, 1.528, 13.372], [-3.303, -4.689, 13.398], [-3.311, -1.578, 13.503], [-3.307, 3.108, 14.534], [-9.971, -6.308, 14.724], [-9.752, -3.076, 14.732], [-3.273, 0.034, 14.748], [-3.286, -6.252, 14.694], [-3.445, -3.208, 14.74], [-12.6, 9.847, 16.829], [-13.958, -3.874, 16.838], [-9.991, -0.137, 16.75], [-11.348, 4.851, 16.886], [-15.231, 1.09, 16.889], [-7.768, 1.818, 16.84], [-9.208, 6.774, 16.764], [-11.944, -1.926, 16.816], [-13.188, 3.056, 16.789], [-17.12, -0.641, 16.769], [-11.993, 7.428, 16.854], [-6.674, 6.182, 16.812], [-15.945, 3.62, 16.762], [-10.671, 2.474, 16.763], [-14.548, -1.325, 16.841], [-8.522, 4.276, 16.812], [-9.948, 9.28, 16.888], [-12.652, 0.543, 16.637], [-13.877, 5.534, 16.667], [-11.39, -4.442, 16.804], [-8.105, 5.753, 18.914], [-16.037, -1.698, 18.911], [-12.063, 2.004, 18.856], [-13.431, 6.955, 18.922], [-10.743, -2.958, 18.883], [-10.094, 3.871, 18.892], [-11.426, 8.859, 18.936], [-14.013, 0.156, 18.92], [-8.806, -1.116, 18.823], [-12.743, -4.861, 18.945], [-7.45, 3.258, 18.949], [-8.773, 8.234, 18.922], [-11.413, -0.468, 18.862], [-12.778, 4.508, 18.921], [-16.723, 0.79, 18.908], [-10.739, 6.371, 18.896], [-5.42, 5.131, 18.884], [-14.723, 2.648, 18.899], [-9.433, 1.381, 18.847], [-13.4, -2.36, 18.932], [-8.923, 2.85, 21.024], [-10.247, 7.839, 21.024], [-12.896, -0.892, 21.024], [-14.221, 4.097, 21.024], [-11.572, -5.882, 21.024], [-6.936, 4.721, 21.024], [-14.883, -2.763, 21.024], [-10.91, 0.979, 21.024], [-12.234, 5.968, 21.024], [-16.208, 2.226, 21.024], [-9.585, 5.344, 21.024], [-10.91, 10.334, 21.024], [-13.559, 1.602, 21.024], [-8.261, 0.355, 21.024], [-12.234, -3.387, 21.024], [-12.896, 8.463, 21.024], [-7.598, 7.216, 21.024], [-10.247, -1.516, 21.024], [-11.572, 3.474, 21.024], [-15.546, -0.269, 21.024], [-12.455, 9.918, 23.17], [-13.78, -3.803, 23.17], [-9.806, -0.061, 23.17], [-11.13, 4.929, 23.17], [-15.104, 1.187, 23.17], [-7.819, 1.81, 23.17], [-9.144, 6.8, 23.17], [-11.793, -1.932, 23.17], [-13.117, 3.058, 23.17], [-17.091, -0.684, 23.17], [-11.793, 7.423, 23.17], [-6.495, 6.176, 23.17], [-15.766, 3.681, 23.17], [-10.468, 2.434, 23.17], [-14.442, -1.308, 23.17], [-8.481, 4.305, 23.17], [-9.806, 9.294, 23.17], [-12.455, 0.563, 23.17], [-13.78, 5.552, 23.17], [-11.13, -4.426, 23.17]]}, "structure_relaxed_by_DFT": {"cell_angstrom": [[-6.623, 6.237, 0.0], [-6.623, -12.474, 0.0], [0.0, 0.0, 28.67]], "elements": ["F", "F", "F", "F", "F", "F", "F", "F", "F", "F", "F", "F", "F", "F", "F", "F", "F", "F", "Zn", "Zn", "Zn", "Zn", "Zn", "Zn", "Zn", "Zn", "Zn", "Zn", "Zn", "Zn", "F", "F", "F", "F", "F", "F", "F", "F", "F", "F", "F", "F", "F", "F", "F", "F", "F", "F", "F", "F", "F", "F", "F", "F", "Zn", "Zn", "Zn", "Zn", "Zn", "Zn", "Zn", "Zn", "Zn", "Zn", "Zn", "Zn", "F", "F", "F", "F", "F", "F", "F", "F", "F", "F", "F", "F", "F", "F", "F", "F", "F", "F", "F", "F", "F", "F", "F", "F", "Zn", "Zn", "Zn", "Zn", "Zn", "Zn", "Zn", "Zn", "Zn", "Zn", "Zn", "Zn", "F", "F", "F", "F", "F", "F", "Cu", "Cu", "Cu", "Cu", "Cu", "Cu", "Cu", "Cu", "Cu", "Cu", "Cu", "Cu", "Cu", "Cu", "Cu", "Au", "Au", "Au", "Au", "Au", "Cu", "Cu", "Cu", "Cu", "Cu", "Cu", "Cu", "Cu", "Cu", "Cu", "Cu", "Cu", "Cu", "Cu", "Cu", "Au", "Au", "Au", "Au", "Au", "Cu", "Cu", "Cu", "Cu", "Cu", "Cu", "Cu", "Cu", "Cu", "Cu", "Cu", "Cu", "Cu", "Cu", "Cu", "Au", "Au", "Au", "Au", "Au", "Cu", "Cu", "Cu", "Cu", "Cu", "Cu", "Cu", "Cu", "Cu", "Cu", "Cu", "Cu", "Cu", "Cu", "Cu", "Au", "Au", "Au", "Au", "Au"], "positions_angstrom": [[-3.312, 3.115, 5.5], [-9.934, -6.24, 5.5], [-9.934, -3.122, 5.5], [-3.312, -0.003, 5.5], [-9.934, -0.003, 5.5], [-3.312, -3.122, 5.5], [-5.395, 4.676, 6.632], [-12.018, -4.679, 6.632], [-5.395, -7.797, 6.632], [-5.395, 1.558, 6.632], [-5.395, -4.679, 6.632], [-5.395, -1.56, 6.632], [-7.851, -7.797, 6.632], [-7.851, -4.679, 6.632], [-7.851, -1.56, 6.632], [-7.851, -10.916, 6.632], [-7.851, 1.558, 6.632], [-1.228, -1.56, 6.632], [-6.623, -9.356, 6.827], [-6.623, -6.238, 6.827], [-6.623, -3.12, 6.827], [-0.001, -0.001, 6.827], [-6.623, -0.001, 6.827], [-6.623, 3.117, 6.827], [-9.934, -7.799, 6.641], [-9.934, -4.68, 6.641], [-9.934, -1.562, 6.641], [-3.312, 1.556, 6.641], [-3.312, -4.68, 6.641], [-3.312, -1.562, 6.641], [-3.311, 3.117, 8.071], [-9.934, -6.238, 8.071], [-9.934, -3.12, 8.071], [-3.311, -0.001, 8.071], [-9.934, -0.001, 8.071], [-3.311, -3.12, 8.071], [-6.623, -9.355, 8.789], [-6.623, -6.237, 8.789], [-6.623, -3.119, 8.789], [-0.0, -0.0, 8.789], [-6.623, -0.0, 8.789], [-6.623, 3.118, 8.789], [-8.628, -7.796, 10.085], [-8.628, -4.678, 10.085], [-8.628, -1.559, 10.085], [-2.005, 1.559, 10.085], [-8.628, 1.559, 10.085], [-2.005, -1.559, 10.085], [-11.24, -7.796, 10.085], [-11.24, -4.678, 10.085], [-4.617, -7.796, 10.085], [-4.617, 1.559, 10.085], [-4.617, -4.678, 10.085], [-4.617, -1.559, 10.085], [-3.311, 3.118, 10.085], [-9.934, -6.237, 10.085], [-9.934, -3.118, 10.085], [-3.311, 0.0, 10.085], [-3.311, -6.237, 10.085], [-3.311, -3.118, 10.085], [-6.623, -7.796, 10.085], [-6.623, -4.678, 10.085], [-6.623, -1.559, 10.085], [-6.623, -10.914, 10.085], [-6.623, 1.559, 10.085], [-6.623, 4.678, 10.085], [-6.631, -9.372, 11.402], [-6.63, -6.26, 11.45], [-6.622, -3.117, 11.374], [-6.628, 6.237, 11.431], [-6.625, 0.014, 11.443], [-6.618, 3.132, 11.417], [-3.306, 3.104, 12.017], [-9.968, -6.212, 12.068], [-9.991, -3.157, 12.07], [-3.29, -0.041, 12.079], [-3.31, -6.245, 12.05], [-3.273, -3.084, 12.074], [-5.374, 4.688, 13.477], [-11.964, -4.672, 13.485], [-5.325, -7.856, 13.505], [-5.382, 1.537, 13.469], [-5.34, -4.664, 13.306], [-5.351, -1.575, 13.453], [-7.887, -7.812, 13.504], [-7.907, -4.677, 13.451], [-7.912, -1.598, 13.304], [-7.908, -10.919, 13.468], [-7.931, 1.595, 13.483], [-1.306, -1.568, 13.493], [-6.633, -9.359, 13.398], [-6.584, -6.228, 13.764], [-6.623, -3.132, 13.379], [-0.019, 0.001, 13.473], [-6.683, -0.026, 13.661], [-6.627, 3.11, 13.442], [-9.923, -7.785, 13.276], [-9.922, -4.678, 13.412], [-9.93, -1.566, 13.314], [-3.35, 1.518, 13.305], [-3.328, -4.682, 13.308], [-3.338, -1.577, 13.437], [-3.372, 3.113, 14.42], [-9.937, -6.297, 14.614], [-9.768, -3.068, 14.615], [-3.37, 0.028, 14.66], [-3.291, -6.241, 14.574], [-3.46, -3.205, 14.636], [-12.577, 9.869, 16.572], [-13.922, -3.86, 16.59], [-10.015, -0.146, 16.597], [-11.334, 4.853, 16.63], [-15.238, 1.102, 16.652], [-7.745, 1.827, 16.579], [-9.109, 6.798, 16.592], [-11.946, -1.919, 16.563], [-13.213, 3.063, 16.54], [-17.144, -0.653, 16.6], [-11.977, 7.442, 16.586], [-6.634, 6.183, 16.544], [-15.914, 3.664, 16.592], [-10.73, 2.452, 16.591], [-14.538, -1.328, 16.577], [-8.494, 4.286, 16.583], [-9.924, 9.278, 16.701], [-12.685, 0.54, 16.35], [-13.841, 5.56, 16.364], [-11.366, -4.433, 16.59], [-8.093, 5.765, 18.681], [-16.012, -1.664, 18.671], [-12.076, 1.999, 18.625], [-13.417, 6.963, 18.673], [-10.737, -2.924, 18.643], [-10.088, 3.893, 18.638], [-11.448, 8.864, 18.686], [-14.006, 0.168, 18.674], [-8.742, -1.084, 18.596], [-12.745, -4.85, 18.7], [-7.438, 3.256, 18.694], [-8.748, 8.249, 18.692], [-11.428, -0.443, 18.623], [-12.768, 4.514, 18.655], [-16.716, 0.812, 18.669], [-10.742, 6.387, 18.636], [-5.432, 5.14, 18.651], [-14.714, 2.659, 18.662], [-9.414, 1.404, 18.604], [-13.392, -2.344, 18.684], [-8.922, 2.891, 20.764], [-10.246, 7.88, 20.764], [-12.896, -0.851, 20.764], [-14.22, 4.138, 20.764], [-11.571, -5.841, 20.764], [-6.935, 4.762, 20.764], [-14.882, -2.722, 20.764], [-10.909, 1.02, 20.764], [-12.233, 6.009, 20.764], [-16.207, 2.267, 20.764], [-9.584, 5.386, 20.764], [-10.909, 10.375, 20.764], [-13.558, 1.644, 20.764], [-8.26, 0.396, 20.764], [-12.233, -3.346, 20.764], [-12.896, 8.504, 20.764], [-7.598, 7.257, 20.764], [-10.246, -1.475, 20.764], [-11.571, 3.515, 20.764], [-15.545, -0.228, 20.764], [-12.454, 9.959, 22.909], [-13.779, -3.762, 22.909], [-9.805, -0.02, 22.909], [-11.13, 4.97, 22.909], [-15.103, 1.228, 22.909], [-7.818, 1.851, 22.909], [-9.143, 6.841, 22.909], [-11.792, -1.891, 22.909], [-13.116, 3.099, 22.909], [-17.09, -0.643, 22.909], [-11.792, 7.464, 22.909], [-6.494, 6.217, 22.909], [-15.765, 3.722, 22.909], [-10.467, 2.475, 22.909], [-14.441, -1.267, 22.909], [-8.48, 4.346, 22.909], [-9.805, 9.336, 22.909], [-12.454, 0.604, 22.909], [-13.779, 5.594, 22.909], [-11.13, -4.385, 22.909]]}, "run_times": ["search of a film's placings with PET-MAD (188 atoms): 129 s on 16 vCPUs (AMD EPYC).", "r²SCAN+rVV10 relaxation of a slab, 5 runs (80 to 188 atoms): 91 to 1,333 s each on 16 vCPUs (AMD EPYC).", "r²SCAN+rVV10 levels of a slab (188 atoms): 202 s on 16 vCPUs (AMD EPYC)."]}